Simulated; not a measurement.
{"formula": "C14H14BrNO2", "space_group": "Cc", "property": "band gap", "method": {"name": "HSE06, without phonons or spin–orbit coupling, but for the values that name the coupling", "program": "dft", "known_error": "In our tests on crystals of molecules or rare-gas atoms, HSE06's gap was 2 to 4.6 eV narrower than our G₀W₀'s and 3.8 narrower than one measured band gap, though 0.3 above one edge of absorption."}, "notes": ["Coordinates of k are in the reciprocal axes of the conventional cell."], "values": {"band_gap_eV": 5.5, "gap_type": "direct", "valence_top_at": "zone-boundary point k = (0, 1, 0)", "conduction_bottom_at": "zone-boundary point k = (0, 1, 0)", "least_direct_gap_eV": 5.5, "band_gap_with_spin_orbit_eV": 5.5}, "structure": {"cell": {"a": 6.193, "b": 17.502, "c": 11.996, "beta": 104.3}, "sites": [["C", "4a", 0, 0.0039, 0], ["C", "4a", 0.0253, 0.1966, 0.9966], ["C", "4a", 0.0848, 0.1343, 0.0854], ["C", "4a", 0.1196, 0.2707, 0.8453], ["C", "4a", 0.1447, 0.371, 0.2233], ["C", "4a", 0.1621, 0.2099, 0.9222], ["C", "4a", 0.1848, 0.4743, 0.0752], ["C", "4a", 0.2569, 0.4446, 0.6001], ["C", "4a", 0.2998, 0.4193, 0.1756], ["C", "4a", 0.3006, 0.1945, 0.4158], ["C", "4a", 0.334, 0.4415, 0.0015], ["C", "4a", 0.3416, 0.256, 0.4917], ["C", "4a", 0.4188, 0.3783, 0.0928], ["C", "4a", 0.4412, 0.1806, 0.3435], ["H", "4a", 0.0236, 0.3412, 0.1561], ["H", "4a", 0.0049, 0.4682, 0.0453], ["H", "4a", 0.0988, 0.1282, 0.6236], ["H", "4a", 0.0651, 0.1551, 0.168], ["H", "4a", 0.1622, 0.1561, 0.4144], ["H", "4a", 0.2278, 0.2819, 0.7884], ["H", "4a", 0.2316, 0.3308, 0.2883], ["H", "4a", 0.2571, 0.1163, 0.0944], ["H", "4a", 0.2585, 0.4224, 0.9142], ["H", "4a", 0.2339, 0.2669, 0.549], ["H", "4a", 0.3038, 0.1728, 0.926], ["H", "4a", 0.3437, 0.3232, 0.0634], ["H", "4a", 0.417, 0.4492, 0.2451], ["H", "4a", 0.4156, 0.1314, 0.2872], ["O", "4a", 0.1565, -0.0023, 0.4557], ["O", "4a", 0.1796, 0.396, 0.6513], ["N", "4a", 0.4473, 0.4339, 0.56], ["Br", "4a", 0.4667, 0.0641, 0.8013]], "relaxed_in": "r²SCAN+rVV10", "starting_structure": "a measured one from the Crystallography Open Database"}, "ground_state": {"method": "r²SCAN+rVV10", "program": "dft", "energy_above_hull_meV_per_atom": 218, "band_gap_eV": 4.54, "magnetic_order": "none"}, "notes_on_the_results": {"notes": ["The conduction bands are as low at Γ, to within 0.01 eV.", "Spin–orbit coupling doesn't change the gap in r²SCAN on this structure, and so is taken not to change HSE06's.", "The remaining notes are on the crystal's structure and ground state.", "Its volume ends 7% smaller than in the measured structure from which it began. The calculation leaves out thermal and zero-point expansion."]}, "run_times": {"this_property": ["HSE06 single point with band energies (64 atoms, 12 k-points, bands at 4 k-points): 47 s on 16 vCPUs (AMD EPYC).", "r²SCAN single point, 2 runs (64 atoms): 9 s (16 k-points) and 26 s (72 k-points) on 16 vCPUs (AMD EPYC).", "r²SCAN single point with band energies, 2 runs (64 atoms, 16 k-points, bands at 59 k-points): 31 to 35 s each on 16 vCPUs (AMD EPYC).", "r²SCAN+SOC single point with band energies (64 atoms, 16 k-points, with a search for the band edges over many further k-points): 2.6 min on 16 vCPUs (Intel Xeon).", "Together these used 81 vCPU-minutes.", "Of these, the runs added for a study of the band edges with spin–orbit coupling (methods run: r²SCAN, r²SCAN+SOC) used 69 vCPU-minutes.", "A calculation may also rest on runs that weren't added for it."]}}